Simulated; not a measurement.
{"formula": "RhIrCu", "space_group": "P6_3mc", "property": "optical response and colour of a metal", "method": {"name": "r²SCAN", "program": "dft", "known_error": "In our tests on 21 metals, its reflectance near 633 nm missed the measured one by 4 percentage points in the median, but by 19 to 28 in copper, TiN and AuAl₂, and in an earlier test by 38 in VN."}, "notes": ["The spectrum is that of independent particles, without local fields or spin–orbit coupling. The free electrons' damping isn't calculated, but taken as 0.1 eV. The transitions between bands are smeared by 0.1 eV, and their lifetimes, which would smooth peaks and dips, are left out.", "A reflectance is a flat surface's at normal incidence, and the colour is that of its mirror reflection in daylight. They and ε are means over polarisations. The film is free-standing and has that mean ε, and the sunlight is AM1.5G. The sphere is far smaller than the wavelength, and a value for a range is a mean over photon energy.", "r²SCAN puts the filled d bands of Cu too high, so any transitions from them begin too low, in a true metal by some tenths of an eV.", "The lowest plasmon is taken as the first energy at which ε₁ rises through zero with an ε₂ under 2, or under 5 if that zero is sharp."], "values": {"unscreened_plasma_energy_of_free_electrons_eV": 6.13, "least_unscreened_plasma_energy_over_polarisations_eV": 5.4, "polarisation_of_plasmon_and_onset": "across c", "lowest_plasmon_eV": null, "interband_onset_eV": null, "reflectance_percent": {"450 nm": 68, "550 nm": 69, "633 nm": 73, "650 nm": 74}, "permittivity_at_633_nm": {"ε1": -18, "ε2": 24}, "interband_ε2": {"0.5 eV": 169, "0.75 eV": 122, "1 eV": 84, "1.25 eV": 58, "1.5 eV": 37, "2 eV": 24, "3 eV": 17, "5 eV": 5.2}, "plasmonic_quality_−ε1/ε2_at_633_nm": 0.75, "colour_CIELAB": {"L*": 87, "a*": 1, "b*": 1, "C*": 2}, "sunlight_absorbed_by_an_opaque_piece_percent": 23, "daylight_through_a_10_nm_film_percent": 15, "width_of_hyperbolic_range_eV": 0.0, "absorption_of_a_small_sphere_in_water_um2_per_um3": {"400 to 700 nm": 10, "700 to 1350 nm": 1.9}, "mean_interband_ε2_from_800_to_2500_nm": 88}, "structure": {"cell": {"a": 2.679, "c": 12.877}, "sites": [["Rh", "2b", "1/3", "2/3", 0], ["Ir", "2a", 0, 0, 0.1694], ["Cu", "2b", "1/3", "2/3", 0.3357]], "relaxed_in": "r²SCAN", "starting_structure": "a calculated one from the Alexandria database"}, "ground_state": {"method": "r²SCAN", "program": "dft", "energy_above_hull_meV_per_atom": 81, "magnetic_order": "none"}, "notes_on_the_results": {"notes": ["The free electrons' plasma energy is 6.13 eV (6.5 across c and 5.4 along c). The plasmon is given for light polarised across c, where the crystal conducts best. That polarisation's ε₁ first rises through zero at 10.89 eV, but with an ε₂ of 2.3 that is too damped to count as a plasmon. With such a loss a zero counts only if its width is under a fifth of its energy, and this one's width is 3.23 eV. That polarisation has no plasmon up to 24 eV.", "For light polarised across c, the ε₂ of the transitions between bands is already over 1 at 0.3 eV, the lowest energy that is looked at, so no onset is given.", "The absorption of a small sphere of it in water has no strong, clear peak between 0.5 and 5 eV, but rises to 98 μm² per μm³ by 5 eV. The sphere's plasmon needs ε₁ near −3.5 and a small ε₂."]}, "run_times": {"this_property": ["r²SCAN single point with independent-particle optics (6 atoms, 1,024 k-points, 102 bands, k·p interpolation between the k-points): 1.9 min on 4 vCPUs (Intel Xeon)."]}}